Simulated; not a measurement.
{"formula": "CoNi15Al4", "space_group": "P4/mmm", "property": "relaxed structure and formation energy", "method": {"name": "r²SCAN", "program": "dft", "known_error": "On magnetic metals in our tests, it missed measured formation enthalpies by 0.08 eV per atom and volumes by 2% on average. Its competing phases and elements may have used any of our builds. Put on one zero, their energies agreed within 0.13 meV per atom in nine of ten, but about one magnetic run in fifty ended in another state."}, "notes": ["A learned potential took the relaxation's first steps, and DFT finished it. No distortion of lower symmetry was looked for, except any that an order of spins or orbitals brings, so the crystal may be unstable against one.", "The hull is built from a list of measured and predicted phases of these elements, in the same method. Most of those were relaxed by a learned potential and then loosely by DFT, which in a few left the potential's cell as it was.", "In our tests the cohesive energies of 22 transition metals missed by 0.4 eV per atom on average, and a compound carries its elements' errors in proportion.", "The states at the Fermi level are averaged over about 0.1 eV.", "A label such as Ni1 counts that element's sites, in the structure's order.", "The formation energy is relative to ferromagnetic fcc Co (lower in r²SCAN than its usual form), ferromagnetic fcc Ni and fcc Al.", "Our list of phases has no other structure of this formula, so none was compared.", "r²SCAN puts the magnetic metals Cr, Fe and Co too low in energy beside many of their compounds, so one that has been made can seem unstable, most of all where that element is among its competing phases. In our tests, the formation energies of CoSb, Co₂P, Zr₂Co, HfCo₂, FeGe, FeSi and Cr₃Si lay about 0.1 to 0.2 eV per atom above measured ones, but those of Pt's alloys with Cr or Fe (CrPt₃, FePt, FePt₃ and Fe₃Pt) lay about as far below.", "r²SCAN can give a metal moments that are too large, or that the real one lacks, and can choose the wrong order."], "structure": {"cell": {"a": 3.516, "c": 17.628}, "sites": [["Co", "1a", 0, 0, 0], ["Ni", "1c", 0.5, 0.5, 0], ["Ni", "2e", 0, 0.5, 0.5], ["Ni", "2h", 0.5, 0.5, 0.1987], ["Ni", "2h", 0.5, 0.5, 0.3995], ["Ni", "4i", 0, 0.5, 0.0978], ["Ni", "4i", 0, 0.5, 0.2993], ["Al", "2g", 0, 0, 0.1998], ["Al", "2g", 0, 0, 0.3999]], "relaxed_in": "r²SCAN", "before_relaxation": {"source": "a calculated one from the Alexandria database", "space_group": "P4/mmm", "cell": {"a": 3.554, "c": 17.816}, "sites": [["Co", "1a", 0, 0, 0], ["Ni", "1c", 0.5, 0.5, 0], ["Ni", "2e", 0, 0.5, 0.5], ["Ni", "2h", 0.5, 0.5, 0.1984], ["Ni", "2h", 0.5, 0.5, 0.3992], ["Ni", "4i", 0, 0.5, 0.0971], ["Ni", "4i", 0, 0.5, 0.2992], ["Al", "2g", 0, 0, 0.1998], ["Al", "2g", 0, 0, 0.3999]]}}, "values": {"formation_energy_eV_per_atom": -0.337, "energy_above_hull_meV_per_atom": 5, "cohesive_energy_eV_per_atom": 4.78, "band_gap_eV": 0.0, "states_at_fermi_level_per_eV_per_atom": 0.57, "unenhanced_sommerfeld_coefficient_mJ_per_K2_per_mol_of_atoms": 1.34, "density_g_per_cm3": 7.98, "volume_Å3_per_atom": 10.89, "magnetic_order": "ferromagnetic", "kind_of_order_is_decided_in_this_method": true, "net_moment_μB_per_formula_unit": 7.98, "dimensions_of_bonding": 3, "is_polar": false, "nearest_neighbours_Å": {"Co–Ni": 2.46, "Ni–Ni": 2.46, "Ni–Al": 2.48}, "neighbours": {"Co": "12 Ni (8 at 2.46 and 4 at 2.49 Å) [cuboctahedron]", "Ni1": "8 Ni at 2.46 Å and 4 Co at 2.49 Å [cuboctahedron]", "Ni2, Ni3, Ni4 and Ni6": "8 Ni at 2.49 to 2.50 Å and 4 Al at 2.48 to 2.50 Å [cuboctahedron]", "Ni5": "2 Co at 2.46 Å, 8 Ni (2 at 2.46, 4 at 2.49 and 2 at 2.50 Å) and 2 Al at 2.51 Å [cuboctahedron]", "Al1 and Al2": "12 Ni at 2.48 to 2.51 Å [cuboctahedron]"}, "shortest_distances_of_other_pairs_Å": {"Co–Co": 3.52, "Al–Al": 3.52, "Co–Al": 3.52}, "lowest_mixture_of_other_formulas": [{"formula": "Ni3Al", "space_group": "Pm-3m", "share_of_atoms": 0.8, "formation_energy_eV_per_atom": -0.424, "structure_is_from": "the Materials Project"}, {"formula": "CoNi8", "space_group": "I4/mmm", "share_of_atoms": 0.129, "formation_energy_eV_per_atom": -0.007, "structure_is_from": "Alexandria"}, {"formula": "CoNi", "space_group": "Pmma", "share_of_atoms": 0.071, "formation_energy_eV_per_atom": -0.024, "structure_is_from": "our own calculations"}], "energy_above_that_mixture_meV_per_atom": 5}, "notes_on_the_results": {"notes": ["The relaxed crystal is itself among the listed phases, one from Alexandria."]}, "run_times": {"relaxation_and_ground_state": ["The learned potential PET-OMat, first guess at the structure, which DFT may not use (20 atoms): 11 s on 4 vCPUs (AMD EPYC).", "r²SCAN single point, 2 runs (20 atoms): 32 s (256 k-points, light settings) and 39 s (50 k-points, spin-polarised) on 4 vCPUs (Intel Xeon).", "r²SCAN single point, 12 runs (spin-polarised): from 28 s (20 atoms, 256 k-points, light settings) to 2.9 min (80 atoms, 64 k-points, light settings) on 16 vCPUs (Intel Xeon), summing to 15 min.", "r²SCAN relaxation, 2 runs (spin-polarised): 83 s (20 atoms, 256 k-points, 5 steps) and 98 s (40 atoms, 128 k-points, 4 steps) on 16 vCPUs (Intel Xeon).", "r²SCAN single point, 4 runs (40 atoms, 128 k-points, spin-polarised, light settings): 3.0 to 16 min each on 16 vCPUs (Intel Xeon), summing to 26 min.", "r²SCAN single point (80 atoms, 81 k-points, spin-polarised, light settings): 2.3 h on 32 vCPUs (Intel Xeon).", "r²SCAN single point, with its SCF unconverged (80 atoms, 81 k-points, spin-polarised, light settings): 28 min on 16 vCPUs (Intel Xeon).", "r²SCAN single point with band energies (20 atoms, 968 k-points, bands at 130 k-points, spin-polarised): 2.7 min on 16 vCPUs (Intel Xeon).", "Together these used 94 vCPU-hours."]}}